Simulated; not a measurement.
{"formula": "LaTaRu2", "space_group": "P4/mmm", "property": "Bader charges", "method": {"name": "r²SCAN, with Bader's analysis of the density", "program": "our DFT code", "known_error": "In our tests on over 100 crystals, our DFT code's and VASP's mean charges of an element differed by 0.01 e in the median, and by about 0.3 e at most, in perchlorates, where our DFT code's match a calculation with all the electrons."}, "notes": ["A Bader charge is not an oxidation state: in a salt it's usually smaller, and in an alloy it also counts how the atoms share the space.", "Our own script averages the atoms' charges, and gives any maximum of the density on a bond between two like atoms of a non-metal or metalloid to those atoms.", "Electrons between the atoms, as in an electride, count as an atom's unless the density has a maximum there.", "The values leave out spin–orbit coupling."], "values": {"mean_charges_e": {"La": 1.07, "Ta": 1.33, "Ru": -1.2}, "mean_basin_volumes_Å3": {"La": 20.4, "Ta": 13.3, "Ru": 20.5}}, "structure": {"cell": {"a": 3.184, "c": 7.375}, "sites": [["La", "1a", 0, 0, 0], ["Ta", "1b", 0, 0, 0.5], ["Ru", "2h", 0.5, 0.5, 0.3001]], "relaxed_in": "r²SCAN", "starting_structure": "a calculated one from the Alexandria database"}, "ground_state": {"method": "r²SCAN", "program": "our DFT code", "energy_above_hull_meV_per_atom": 98, "magnetic_order": "none"}, "run_times": {"this_property": ["Our DFT code, r²SCAN single point with Bader charges (4 atoms, 2,700 k-points): 42 s on 4 vCPUs (Intel Xeon)."]}}